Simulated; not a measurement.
{"formula": "Nb2AuC", "space_group": "R3m", "property": "optical response and colour of a metal", "method": {"name": "r²SCAN", "program": "dft", "known_error": "In our tests on 21 metals, its reflectance near 633 nm missed the measured one by 4 percentage points in the median, but by 19 to 28 in copper, TiN and AuAl₂, and in an earlier test by 38 in VN."}, "notes": ["The spectrum is that of independent particles, without local fields or spin–orbit coupling. The free electrons' damping isn't calculated, but taken as 0.1 eV. The transitions between bands are smeared by 0.1 eV, and their lifetimes, which would smooth peaks and dips, are left out.", "A reflectance is a flat surface's at normal incidence, and the colour is that of its mirror reflection in daylight. They and ε are means over polarisations. The film is free-standing and has that mean ε, and the sunlight is AM1.5G. The sphere is far smaller than the wavelength, and a value for a range is a mean over photon energy. The dip is the lowest clear local minimum from 390 to 750 nm, and its place is only rough.", "r²SCAN puts the filled d bands of Au too high, so any transitions from them begin too low, in a true metal by some tenths of an eV.", "The lowest plasmon is taken as the first energy at which ε₁ rises through zero with an ε₂ under 2, or under 5 if that zero is sharp. The strongest peak of energy loss can lie far higher. Over 8 eV ε₁ often grazes zero, so the plasmon can be many eV wide, and another zero could have counted. Its energy hasn't been tested against measurement."], "structure": {"cell": {"a": 3.151, "c": 20.882}, "sites": [["Nb", "3a", 0, 0, 0], ["Nb", "3a", 0, 0, 0.2187], ["Au", "3a", 0, 0, 0.4415], ["C", "3a", 0, 0, 0.6098]], "relaxed_in": "r²SCAN", "starting_structure": "a calculated one from the Alexandria database"}, "values": {"unscreened_plasma_energy_of_free_electrons_eV": 4.82, "least_unscreened_plasma_energy_over_polarisations_eV": 4.44, "polarisation_of_plasmon_and_onset": "across c", "lowest_plasmon_eV": 16.53, "interband_onset_eV": null, "reflectance_percent": {"450 nm": 48, "550 nm": 49, "633 nm": 54, "650 nm": 54}, "permittivity_at_633_nm": {"ε1": -0.21, "ε2": 21}, "dip_in_reflectance": {"wavelength_nm": 440, "reflectance_percent": 46}, "interband_ε2": {"0.5 eV": 28, "0.75 eV": 26, "1 eV": 31, "1.25 eV": 38, "1.5 eV": 33, "2 eV": 20, "3 eV": 20, "5 eV": 11}, "plasmonic_quality_−ε1/ε2_at_633_nm": 0.01, "colour_CIELAB": {"L*": 76, "a*": 2, "b*": 2, "C*": 3}, "sunlight_absorbed_by_an_opaque_piece_percent": 43, "daylight_through_a_10_nm_film_percent": 25, "width_of_hyperbolic_range_eV": 0.0, "absorption_of_a_small_sphere_in_water_um2_per_um3": {"400 to 700 nm": 13, "700 to 1350 nm": 4.6}, "mean_interband_ε2_from_800_to_2500_nm": 32}, "ground_state": {"method": "r²SCAN", "program": "dft", "energy_above_hull_meV_per_atom": 28, "magnetic_order": "none"}, "notes_on_the_results": {"notes": ["The free electrons' plasma energy is 4.82 eV (5.0 across c and 4.4 along c). The plasmon is given for light polarised across c, where the crystal conducts best. That polarisation's ε₁ first rises through zero at 0.87 eV, but with an ε₂ of 27 that is too damped to count as a plasmon. The lowest zero that is sharp, or has little loss, is the plasmon at 16.53 eV.", "Up to 8 eV, the mean ε₂ of the transitions between bands has local peaks of 38 at 1.3 eV and 14 at 4.0 eV. For light polarised across c, the ε₂ of the transitions between bands is already over 1 at 0.3 eV, the lowest energy that is looked at, so no onset is given. A clear window, in which it stays under 1 just above the plasmon, is looked for only where the plasmon lies under 5 eV.", "At 633 nm, by axis, ε is −0.42 + 25i across c and 0.19 + 14i along c. Depending on the polarisation, it reflects 57% across c and 48% along c, a contrast of 9 points.", "Between 0.5 and 5 eV, a small sphere of it in water absorbs with its most prominent peak at 3.60 eV, where its cross-section for each volume is 31 μm² per μm³ and ε is −1.1 + 12i for the polarisation that absorbs most. By 5 eV that cross-section has risen further, to 39. The sphere's plasmon needs ε₁ near −3.5 and a small ε₂.", "From 5.62 eV to 6.49 eV, ε₁ is negative for one polarisation and positive for another, and that is the widest of several such stretches. But to count as hyperbolic it has to be larger in size than ε₂ in both, and no such range is 0.05 eV wide. Within that stretch it comes nearest at 6.16 eV, where ε is −1.8 + 9.4i across c and 3.1 + 15i along c.", "The remaining notes are on the crystal's structure and ground state.", "The crystal lies 28 meV per atom above another structure of this formula, one from our own calculations in space group P6_3/mmc."]}, "run_times": {"this_property": ["r²SCAN single point with independent-particle optics (4 atoms, 1,323 k-points, 55 bands, k·p interpolation between the k-points): 80 s on 4 vCPUs (Intel Xeon)."]}}